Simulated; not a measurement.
{"formula": "Zr6Zn2In", "space_group": "Immm", "property": "Bader charges", "method": {"name": "r²SCAN, with Bader's analysis of the density", "program": "our DFT code", "known_error": "In our tests on over 100 crystals, our DFT code's and VASP's mean charges of an element differed by 0.01 e in the median, and by about 0.3 e at most, in perchlorates, where our DFT code's match a calculation with all the electrons."}, "notes": ["Sites are numbered by element in the order of the structure's list, and are given only where an element's atoms differ by 0.05 e or more.", "A Bader charge is not an oxidation state: in a salt it's usually smaller, and in an alloy it also counts how the atoms share the space.", "Our own script averages the atoms' charges, and gives any maximum of the density on a bond between two like atoms of a non-metal or metalloid to those atoms.", "Electrons between the atoms, as in an electride, count as an atom's unless the density has a maximum there."], "caution": "The crystal's structure or ground state is in some doubt; see the notes after the results.", "structure": {"cell": {"a": 8.575, "b": 8.786, "c": 10.194}, "sites": [["Zr", "8l", 0, 0.2123, 0.1835], ["Zr", "8m", 0.2938, 0, 0.2466], ["Zr", "8n", 0.2972, 0.2901, 0], ["Zn", "4e", 0.1497, 0, 0], ["Zn", "4i", 0, 0, 0.3798], ["In", "2b", 0, 0.5, 0.5], ["In", "2d", 0.5, 0, 0.5]], "relaxed_in": "r²SCAN", "starting_structure": "a calculated one from the Alexandria database"}, "values": {"mean_charges_e": {"Zr": 0.78, "Zn": -1.6, "In": -1.44}, "charges_of_unlike_sites_e": {"Zr1": 0.72, "Zr2": 0.65, "Zr3": 0.95, "Zn1": -1.47, "Zn2": -1.74, "In1": -1.35, "In2": -1.54}, "mean_basin_volumes_Å3": {"Zr": 20.0, "Zn": 21.5, "In": 28.7}}, "ground_state": {"method": "r²SCAN", "program": "our DFT code", "energy_above_hull_meV_per_atom": 92, "magnetic_order": "antiferromagnetic", "kind_of_order_is_decided_in_this_method": false}, "notes_on_the_results": {"notes": ["The remaining notes are on the crystal's structure and ground state.", "The magnetic order is undecided, since the lowest states are too close to rank with confidence. DFT often gives a metal weak moments that the real one lacks, so this one's may not be real."]}, "run_times": {"this_property": ["Our DFT code, r²SCAN single point with Bader charges (36 atoms, 128 k-points, spin-polarised): 4.0 min on 16 vCPUs (AMD EPYC)."]}}